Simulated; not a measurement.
{"material": "amorphous Nb₀.₉Si₀.₁O₂.₄₅ on monolayer MoSe₂", "family": "amorphous insulators on monolayer channels", "design": {"channel": "MoSe2", "host": "Nb", "guest": "Si", "share": 0.1, "nitrogen": 0}, "what": "one periodic stack of amorphous Nb₀.₉Si₀.₁O₂.₄₅ and monolayer MoSe₂, with two interfaces", "formula": "Mo12Nb30H8O85Se24Si3", "method": "A stack is periodic, with one perfect trigonal prismatic sheet of 12 formula units between the two faces of a film of the insulator. The film was melted and quenched alone by the learned potential PET-MAD, with every mass set to 25 u, and four hydrogens on each face, which extra anions balance (two H₂O in an oxide). Restraints kept it within 21 Å, the anions apart, and each hydrogen on an anion near its face. That potential, with D3's dispersion, laid the sheet on the film and set the stack's height. Then r²SCAN+rVV10 relaxed its atoms for up to about eight steps at Γ, and r²SCAN at one other k-point lined up the sheet and the film's middle by the potentials at their atoms. The insulator's edges are medians over 6 cells of the glass alone, which PET-MAD quenched and r²SCAN relaxed. They are from PBE0 with 1/ε∞ of exact exchange, in one snapshot of PET-MAD's zero-point and 300 K vibrations. The sheet is cut from the 2H crystal, as r²SCAN+rVV10 relaxes that. Its edges are the free sheet's in HSE06, each moved as spin–orbit coupling moves r²SCAN's. The code is our DFT code, but for the crystal, the spin–orbit shifts and the glass's ε∞, which are VASP's.", "check_against_measurements": {"summary": "This method failed its check, against 20 barriers for holes by photoemission on MoS₂ and WS₂ of one or more layers. A change of insulator was 1.31 eV off (root mean square), where 0.5 was allowed and predicting no change gives 1.28. The values were 1.0 eV off, and the worst, one each of TiO₂ and ZnO, 2.5 eV. Three changes of channel on silica were 0.95 eV off, against 0.57. Six conduction edges by internal photoemission were from 0.4 eV too low to 1.4 eV too high. These figures are from before hydrogen was tethered to the anions in the melt. The channel's gap, which the barrier for electrons subtracts, is unchecked, as are the density, the permittivity and the bonds.", "properties": {}}, "caveats": ["The barriers rest on the dipoles of the film's faces, which the potential and the assumed amount of hydrogen set, and the standard errors leave that out. The potential feels no long-range field, and nothing keeps a film unpolarised. So a stack's barriers are for the film's middle, between faces whose own can differ by 2 eV. An insulator that is grown on a sheet may meet it quite differently, and its screening of the sheet's gap isn't included.", "A stack has a gap if r²SCAN gives it over 0.3 eV at its one k-point. The others are averaged in, and the mean is unsound if they are the majority.", "By our own rule, a cell is partly crystallised if its cations' strongest Bragg peak is over half a perfect crystal's. Glassy ones have 0.15 to 0.4 of it, and some lie between.", "The hybrid's gaps of these glasses can miss those of real films by about 2 eV either way. Silica's is 9.9 eV against a measured 8.9 (Afanas'ev and Stesmans, 2000).", "The quick quench leaves defects in some films, such as molecules of water, or silicon with under four anions."], "this_stack": {"electron_barrier_ev": 0.18, "hole_barrier_ev": 3.24, "r2scan_gap_at_one_k_point_ev": 1.435}, "mean_of_all_stacks": {"electron_barrier_ev": -0.085, "hole_barrier_ev": 3.506, "percent_with_a_gap": 100.0}, "partly_crystallised": false, "strongest_bragg_peak_of_the_cations": 0.32, "closest_pair_across_without_hydrogen": {"atoms": "Se–O", "angstrom": 3.19}, "hydrogens_on_no_anion": 0, "oxygens_with_two_or_more_hydrogens": 1, "silicons_with_under_four_anions": 0, "quench_ps": 14.4, "structure_from_learned_potential": {"lattice_angstrom": [[11.46, 0.0, 0.0], [-5.73, 9.924, 0.0], [0.0, 0.0, 26.063]], "sites_fractional": [["Mo", 0.1652, 0.6681, 0.0617], ["Se", 0.8313, 0.3349, 0.9988], ["Se", 0.8308, 0.3338, 0.125], ["Mo", 0.3318, 0.0012, 0.0604], ["Se", 0.9979, 0.6666, 0.9983], ["Se", 0.9981, 0.6692, 0.1252], ["Mo", 0.1647, 0.1701, 0.0603], ["Se", 0.8305, 0.8344, 0.9973], ["Se", 0.8315, 0.8351, 0.1247], ["Mo", 0.3325, 0.5022, 0.0616], ["Se", 0.9975, 0.1691, 0.9974], ["Se", 0.9982, 0.168, 0.1246], ["Mo", 0.4985, 0.835, 0.0609], ["Se", 0.1661, 0.5018, 0.9987], ["Se", 0.1653, 0.5017, 0.1254], ["Mo", 0.4978, 0.3342, 0.0614], ["Se", 0.1641, 0.0013, 0.9971], ["Se", 0.1631, 0.0025, 0.1221], ["Mo", 0.6648, 0.6686, 0.0614], ["Se", 0.3329, 0.3365, 0.9976], ["Se", 0.331, 0.3346, 0.1245], ["Mo", 0.8313, 0.0014, 0.061], ["Se", 0.4985, 0.6685, 0.9975], ["Se", 0.4987, 0.6693, 0.1247], ["Mo", 0.6638, 0.1668, 0.0612], ["Se", 0.3308, 0.8338, 0.9974], ["Se", 0.3325, 0.836, 0.1243], ["Mo", 0.8313, 0.5016, 0.062], ["Se", 0.4982, 0.1681, 0.9973], ["Se", 0.4969, 0.1665, 0.1245], ["Mo", 0.9962, 0.8336, 0.0606], ["Se", 0.6653, 0.5015, 0.9983], ["Se", 0.6637, 0.5011, 0.1252], ["Mo", 0.9989, 0.3349, 0.0617], ["Se", 0.6646, 0.001, 0.9974], ["Se", 0.6649, 0.0012, 0.1246], ["O", 0.567, 0.249, 0.3195], ["O", 0.432, 0.9124, 0.5835], ["O", 0.6109, 0.0562, 0.7454], ["O", 0.786, 0.6692, 0.3317], ["O", 0.0231, 0.8869, 0.2547], ["Nb", 0.4983, 0.104, 0.5813], ["Nb", 0.9286, 0.4295, 0.7269], ["O", 0.3047, 0.1412, 0.8084], ["Nb", 0.5358, 0.8656, 0.7382], ["Nb", 0.1424, 0.9281, 0.6505], ["O", 0.3556, 0.2994, 0.4096], ["O", 0.1792, 0.0569, 0.4559], ["O", 0.1887, 0.648, 0.566], ["O", 0.7964, 0.0796, 0.5786], ["Si", 0.9816, 0.5286, 0.3123], ["O", 0.264, 0.2319, 0.5201], ["O", 0.1168, 0.048, 0.602], ["Nb", 0.9039, 0.556, 0.4383], ["O", 0.8697, 0.3702, 0.4663], ["O", 0.3298, 0.7891, 0.4368], ["O", 0.0892, 0.6666, 0.2808], ["O", 0.0676, 0.2006, 0.4181], ["O", 0.472, 0.4019, 0.7521], ["O", 0.7214, 0.9526, 0.6903], ["O", 0.573, 0.7162, 0.7509], ["O", 0.8655, 0.1589, 0.3559], ["Nb", 0.3244, 0.7472, 0.6171], ["O", 0.9908, 0.5788, 0.3708], ["O", 0.5949, 0.5594, 0.3957], ["Nb", 0.7483, 0.9355, 0.5188], ["O", 0.8278, 0.4736, 0.291], ["Nb", 0.8338, 0.1004, 0.652], ["O", 0.559, 0.547, 0.5462], ["Si", 0.3815, 0.8483, 0.8191], ["O", 0.7669, 0.2966, 0.7743], ["O", 0.987, 0.5478, 0.7849], ["O", 0.2445, 0.5139, 0.5023], ["O", 0.2162, 0.8127, 0.6498], ["O", 0.5911, 0.0156, 0.3955], ["Nb", 0.5435, 0.567, 0.7154], ["O", 0.0774, 0.6208, 0.4658], ["O", 0.999, 0.7047, 0.8751], ["O", 0.073, 0.1482, 0.3122], ["Nb", 0.1593, 0.8562, 0.2861], ["O", 0.4317, 0.2679, 0.2368], ["O", 0.5076, 0.4513, 0.31], ["Nb", 0.6316, 0.209, 0.7089], ["O", 0.7377, 0.436, 0.3942], ["O", 0.7439, 0.5062, 0.6027], ["O", 0.0139, 0.1732, 0.6634], ["O", 0.9766, 0.57, 0.6794], ["O", 0.309, 0.269, 0.6647], ["Nb", 0.0822, 0.1519, 0.4834], ["O", 0.9363, 0.9931, 0.5092], ["O", 0.6142, 0.0253, 0.2985], ["O", 0.5978, 0.127, 0.6408], ["O", 0.7358, 0.6166, 0.7161], ["O", 0.5628, 0.9062, 0.4985], ["O", 0.6717, 0.2405, 0.5446], ["O", 0.4209, 0.0852, 0.4075], ["O", 0.3699, 0.5814, 0.4071], ["Nb", 0.4705, 0.9526, 0.4544], ["O", 0.4408, 0.7871, 0.6767], ["Nb", 0.4011, 0.456, 0.3742], ["O", 0.8786, 0.9245, 0.376], ["O", 0.8126, 0.9493, 0.2831], ["O", 0.1035, 0.4361, 0.405], ["O", 0.7915, 0.1027, 0.4807], ["Nb", 0.8431, 0.2594, 0.5195], ["Nb", 0.1917, 0.3642, 0.6784], ["O", 0.257, 0.7211, 0.8479], ["Nb", 0.0646, 0.6112, 0.8502], ["O", 0.4635, 0.1826, 0.7161], ["O", 0.8304, 0.2449, 0.6839], ["O", 0.7852, 0.5252, 0.4998], ["Nb", 0.318, 0.2159, 0.7444], ["O", 0.1929, 0.2706, 0.7446], ["O", 0.1779, 0.5132, 0.6409], ["Nb", 0.5079, 0.0777, 0.3396], ["O", 0.1069, 0.9148, 0.344], ["Nb", 0.6327, 0.433, 0.5381], ["O", 0.877, 0.7056, 0.4293], ["Nb", 0.1396, 0.461, 0.5698], ["Nb", 0.6967, 0.4848, 0.3336], ["Nb", 0.3637, 0.1704, 0.4566], ["O", 0.3262, 0.0573, 0.6128], ["Si", 0.5561, 0.6542, 0.5876], ["Nb", 0.2816, 0.211, 0.5946], ["Nb", 0.829, 0.5965, 0.6618], ["O", 0.068, 0.3968, 0.7244], ["O", 0.2128, 0.3445, 0.5994], ["O", 0.9543, 0.3893, 0.5745], ["O", 0.4785, 0.2729, 0.5811], ["O", 0.0415, 0.2748, 0.5195], ["O", 0.6275, 0.8047, 0.3643], ["O", 0.3564, 0.8426, 0.7576], ["O", 0.416, 0.6531, 0.5862], ["O", 0.5227, 0.3257, 0.4836], ["O", 0.9564, 0.7845, 0.6476], ["O", 0.1855, 0.0202, 0.7099], ["O", 0.5244, 0.8527, 0.8164], ["O", 0.0093, 0.454, 0.8908], ["O", 0.3959, 0.9838, 0.8481], ["O", 0.2473, 0.3904, 0.3334], ["O", 0.3429, 0.9453, 0.315], ["O", 0.3574, 0.5085, 0.6975], ["Nb", 0.2198, 0.5849, 0.4445], ["O", 0.7397, 0.4003, 0.6978], ["Nb", 0.7245, 0.9787, 0.3375], ["O", 0.7108, 0.8023, 0.4659], ["O", 0.2675, 0.9615, 0.2276], ["Nb", 0.7416, 0.7433, 0.403], ["O", 0.5863, 0.6103, 0.6428], ["O", 0.4221, 0.0558, 0.5033], ["O", 0.0174, 0.4085, 0.3088], ["O", 0.6787, 0.8041, 0.5721], ["Nb", 0.053, 0.2938, 0.3536], ["Nb", 0.9803, 0.9659, 0.3127], ["H", 0.457, 0.3838, 0.2826], ["H", 0.213, 0.9633, 0.1996], ["H", 0.3537, 0.1789, 0.233], ["H", 0.4936, 0.25, 0.2562], ["H", 0.3253, 0.0762, 0.8246], ["H", 0.946, 0.4154, 0.9187], ["H", 0.4889, 0.0544, 0.8492], ["H", 0.7765, 0.2278, 0.7919]]}, "structure_after_r2scan": {"lattice_angstrom": [[11.46, 0.0, 0.0], [-5.73, 9.924, 0.0], [0.0, 0.0, 26.063]], "sites_fractional": [["Mo", 0.1462, 0.6531, 0.0606], ["Se", 0.8131, 0.3205, 0.9972], ["Se", 0.8125, 0.3191, 0.1243], ["Mo", 0.3132, 0.9861, 0.0597], ["Se", 0.979, 0.6521, 0.9969], ["Se", 0.9797, 0.6537, 0.1246], ["Mo", 0.146, 0.1542, 0.0597], ["Se", 0.8122, 0.8193, 0.9963], ["Se", 0.8128, 0.8199, 0.1242], ["Mo", 0.3136, 0.4868, 0.0607], ["Se", 0.9791, 0.1537, 0.9962], ["Se", 0.9796, 0.153, 0.1241], ["Mo", 0.4795, 0.8195, 0.0601], ["Se", 0.1478, 0.4868, 0.9972], ["Se", 0.1465, 0.4866, 0.1245], ["Mo", 0.4794, 0.3193, 0.0604], ["Se", 0.1454, 0.986, 0.9961], ["Se", 0.1451, 0.9868, 0.1222], ["Mo", 0.6462, 0.6533, 0.0605], ["Se", 0.3136, 0.3208, 0.9964], ["Se", 0.3124, 0.3193, 0.1239], ["Mo", 0.813, 0.9864, 0.0602], ["Se", 0.4797, 0.6528, 0.9966], ["Se", 0.48, 0.6537, 0.1244], ["Mo", 0.6458, 0.1525, 0.0602], ["Se", 0.3124, 0.8188, 0.9962], ["Se", 0.3134, 0.8199, 0.1238], ["Mo", 0.8128, 0.4868, 0.061], ["Se", 0.4796, 0.1531, 0.9962], ["Se", 0.4792, 0.1521, 0.1238], ["Mo", 0.9781, 0.8186, 0.06], ["Se", 0.6465, 0.4866, 0.9969], ["Se", 0.6454, 0.4861, 0.1245], ["Mo", 0.98, 0.3199, 0.0606], ["Se", 0.646, 0.986, 0.9964], ["Se", 0.6462, 0.9862, 0.124], ["O", 0.5701, 0.2528, 0.3194], ["O", 0.4416, 0.914, 0.5856], ["O", 0.6213, 0.0646, 0.7469], ["O", 0.7905, 0.6713, 0.3326], ["O", 0.0259, 0.8869, 0.2548], ["Nb", 0.5016, 0.0993, 0.5822], ["Nb", 0.9357, 0.4386, 0.7254], ["O", 0.3044, 0.1432, 0.8087], ["Nb", 0.5392, 0.8725, 0.7399], ["Nb", 0.144, 0.9293, 0.6506], ["O", 0.3619, 0.3056, 0.4116], ["O", 0.1843, 0.0609, 0.4556], ["O", 0.2041, 0.6526, 0.5625], ["O", 0.8026, 0.0864, 0.5781], ["Si", 0.9871, 0.5318, 0.3122], ["O", 0.2682, 0.232, 0.5207], ["O", 0.1238, 0.0511, 0.6029], ["Nb", 0.9088, 0.5569, 0.4384], ["O", 0.8761, 0.3716, 0.4666], ["O", 0.339, 0.7934, 0.4378], ["O", 0.0937, 0.6694, 0.2808], ["O", 0.074, 0.204, 0.418], ["O", 0.4737, 0.4068, 0.7534], ["O", 0.726, 0.9593, 0.6896], ["O", 0.5735, 0.72, 0.7529], ["O", 0.8705, 0.1605, 0.3563], ["Nb", 0.3256, 0.741, 0.619], ["O", 0.995, 0.5795, 0.3711], ["O", 0.6001, 0.5616, 0.3969], ["Nb", 0.7572, 0.9383, 0.519], ["O", 0.8328, 0.4767, 0.2913], ["Nb", 0.839, 0.1073, 0.6517], ["O", 0.5695, 0.5511, 0.5487], ["Si", 0.3827, 0.8556, 0.8204], ["O", 0.7771, 0.3059, 0.7741], ["O", 0.9943, 0.5587, 0.7816], ["O", 0.2553, 0.514, 0.5009], ["O", 0.2187, 0.8141, 0.6468], ["O", 0.597, 0.0195, 0.3957], ["Nb", 0.5533, 0.5735, 0.7184], ["O", 0.0839, 0.6201, 0.4655], ["O", 0.9989, 0.7169, 0.8708], ["O", 0.0756, 0.1503, 0.3107], ["Nb", 0.1653, 0.86, 0.2849], ["O", 0.4248, 0.2805, 0.2382], ["O", 0.5144, 0.4568, 0.3106], ["Nb", 0.6386, 0.2155, 0.7104], ["O", 0.7414, 0.4376, 0.3947], ["O", 0.7484, 0.5034, 0.6035], ["O", 0.0198, 0.1815, 0.6626], ["O", 0.9769, 0.5753, 0.6764], ["O", 0.3129, 0.2698, 0.665], ["Nb", 0.0871, 0.1542, 0.4832], ["O", 0.9451, 0.9953, 0.5111], ["O", 0.6203, 0.0303, 0.299], ["O", 0.6031, 0.1333, 0.6422], ["O", 0.7429, 0.6202, 0.7216], ["O", 0.5744, 0.9172, 0.4996], ["O", 0.6758, 0.2382, 0.544], ["O", 0.4301, 0.0921, 0.4082], ["O", 0.3752, 0.5866, 0.4047], ["Nb", 0.4784, 0.958, 0.4549], ["O", 0.4405, 0.7885, 0.6797], ["Nb", 0.4072, 0.459, 0.374], ["O", 0.885, 0.9252, 0.376], ["O", 0.8153, 0.9498, 0.2835], ["O", 0.1105, 0.439, 0.4046], ["O", 0.8065, 0.1073, 0.4801], ["Nb", 0.8482, 0.2603, 0.5199], ["Nb", 0.2004, 0.3712, 0.6779], ["O", 0.2561, 0.7267, 0.8469], ["Nb", 0.0631, 0.6202, 0.8488], ["O", 0.4698, 0.1887, 0.718], ["O", 0.836, 0.2522, 0.6837], ["O", 0.7909, 0.5244, 0.5004], ["Nb", 0.3214, 0.2183, 0.7446], ["O", 0.2012, 0.2805, 0.7443], ["O", 0.1906, 0.5247, 0.6387], ["Nb", 0.5133, 0.0817, 0.3396], ["O", 0.1153, 0.9218, 0.343], ["Nb", 0.6399, 0.4343, 0.5397], ["O", 0.882, 0.7057, 0.4303], ["Nb", 0.1478, 0.4628, 0.5673], ["Nb", 0.7012, 0.486, 0.3336], ["Nb", 0.3697, 0.1737, 0.4575], ["O", 0.3311, 0.0582, 0.6124], ["Si", 0.5729, 0.6609, 0.5902], ["Nb", 0.2913, 0.2145, 0.595], ["Nb", 0.8265, 0.6008, 0.6629], ["O", 0.0771, 0.4076, 0.721], ["O", 0.2214, 0.3502, 0.5994], ["O", 0.963, 0.3943, 0.5737], ["O", 0.4852, 0.2758, 0.5829], ["O", 0.0518, 0.2803, 0.52], ["O", 0.6339, 0.8073, 0.3658], ["O", 0.3621, 0.8564, 0.7585], ["O", 0.4342, 0.6626, 0.5901], ["O", 0.5264, 0.3279, 0.4852], ["O", 0.9573, 0.7881, 0.6498], ["O", 0.1904, 0.0239, 0.7096], ["O", 0.5256, 0.859, 0.817], ["O", 0.9997, 0.4618, 0.8887], ["O", 0.3975, 0.9894, 0.8507], ["O", 0.2518, 0.3898, 0.3337], ["O", 0.348, 0.9472, 0.3163], ["O", 0.3704, 0.513, 0.6936], ["Nb", 0.2282, 0.5883, 0.4442], ["O", 0.7431, 0.4071, 0.6988], ["Nb", 0.7298, 0.9818, 0.3376], ["O", 0.7185, 0.8062, 0.4666], ["O", 0.274, 0.9674, 0.228], ["Nb", 0.7465, 0.7447, 0.4029], ["O", 0.6108, 0.6196, 0.6451], ["O", 0.4245, 0.0571, 0.5037], ["O", 0.0227, 0.411, 0.3089], ["O", 0.6946, 0.8104, 0.5734], ["Nb", 0.0589, 0.2969, 0.3534], ["Nb", 0.9853, 0.9679, 0.3123], ["H", 0.464, 0.3899, 0.2822], ["H", 0.2215, 0.9708, 0.1992], ["H", 0.3341, 0.2071, 0.2328], ["H", 0.4719, 0.2371, 0.2525], ["H", 0.3256, 0.0796, 0.8259], ["H", 0.9338, 0.4264, 0.9161], ["H", 0.4896, 0.0584, 0.8563], ["H", 0.7869, 0.2375, 0.7922]]}, "definitions": "The barrier for holes is the channel's valence edge less the insulator's, and that for electrons is the insulator's conduction edge less the channel's. By our own rule, the glass's valence edge passes over one filled level for every 20 anions, which in oxides usually puts it 0.2 to 0.7 eV under the highest, and with nitrogen can put it further. Its conduction edge passes over up to as many empty levels that are spread over fewer than ten atoms.", "run_times": ["r²SCAN and HSE06 on the channel in our DFT code, 2 runs (3 to 12 atoms): 10 to 58 s each on 16 vCPUs (AMD EPYC).", "melt, quench and vibrations of the glass with PET-MAD, 6 runs (100 atoms): 766 to 1,734 s each on 4 vCPUs (AMD EPYC, Intel Xeon).", "r²SCAN relaxation of the glass in our DFT code, 6 runs (100 atoms): 225 to 1,044 s each on 16 vCPUs (AMD EPYC, Intel Xeon).", "levels of the glass in our DFT code, once with HSE06 and twice with dielectric-dependent PBE0, 6 runs (100 atoms): 267 to 774 s each on 16 vCPUs (AMD EPYC, Intel Xeon).", "melt and quench of the film with PET-MAD, 16 runs (126 atoms): 2,004 to 3,536 s each on 4 vCPUs (AMD EPYC).", "relaxation of the sheet on the film with PET-MAD and D3, 16 runs (162 atoms): 391 to 1,200 s each on 4 vCPUs (AMD EPYC).", "r²SCAN+rVV10 relaxation of the stack in our DFT code, 16 runs (162 atoms): 89 to 270 s each on 16 vCPUs (AMD EPYC, Intel Xeon)."]}